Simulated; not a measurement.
{"formula": "TaV5Ir2", "space_group": "P-4m2", "property": "optical response and colour of a metal", "method": {"name": "r²SCAN", "program": "dft", "known_error": "In our tests on 21 metals, its reflectance near 633 nm missed the measured one by 4 percentage points in the median, but by 19 to 28 in copper, TiN and AuAl₂, and in an earlier test by 38 in VN."}, "notes": ["The spectrum is that of independent particles, without local fields or spin–orbit coupling. The free electrons' damping isn't calculated, but taken as 0.1 eV. The transitions between bands are smeared by 0.1 eV, and their lifetimes, which would smooth peaks and dips, are left out.", "A reflectance is a flat surface's at normal incidence, and the colour is that of its mirror reflection in daylight. They and ε are means over polarisations. The film is free-standing and has that mean ε, and the sunlight is AM1.5G. The sphere is far smaller than the wavelength, and a value for a range is a mean over photon energy.", "The lowest plasmon is taken as the first energy at which ε₁ rises through zero with an ε₂ under 2, or under 5 if that zero is sharp. The strongest peak of energy loss can lie far higher. Over 8 eV ε₁ often grazes zero, so the plasmon can be many eV wide, and another zero could have counted. Its energy hasn't been tested against measurement."], "structure": {"cell": {"a": 4.811, "c": 4.871}, "sites": [["Ta", "1a", 0, 0, 0], ["V", "1d", 0, 0, 0.5], ["V", "4k", 0.2513, 0.5, 0.253], ["Ir", "2g", 0, 0.5, 0.7448]], "relaxed_in": "r²SCAN", "starting_structure": "a calculated one from the Open Quantum Materials Database"}, "values": {"unscreened_plasma_energy_of_free_electrons_eV": 3.86, "polarisation_of_plasmon_and_onset": "none, as they are those of the mean ε", "lowest_plasmon_eV": 10.53, "interband_onset_eV": null, "reflectance_percent": {"450 nm": 62, "550 nm": 67, "633 nm": 66, "650 nm": 67}, "permittivity_at_633_nm": {"ε1": -4.4, "ε2": 40}, "interband_ε2": {"0.5 eV": 73, "0.75 eV": 85, "1 eV": 57, "1.25 eV": 47, "1.5 eV": 43, "2 eV": 40, "3 eV": 18, "5 eV": 11}, "plasmonic_quality_−ε1/ε2_at_633_nm": 0.11, "colour_CIELAB": {"L*": 85, "a*": -1, "b*": 3, "C*": 3}, "sunlight_absorbed_by_an_opaque_piece_percent": 34, "daylight_through_a_10_nm_film_percent": 11, "width_of_hyperbolic_range_eV": 0.0, "absorption_of_a_small_sphere_in_water_um2_per_um3": {"400 to 700 nm": 9.9, "700 to 1350 nm": 2.8}, "mean_interband_ε2_from_800_to_2500_nm": 60}, "ground_state": {"method": "r²SCAN", "program": "dft", "energy_above_hull_meV_per_atom": 31, "magnetic_order": "none"}, "notes_on_the_results": {"notes": ["The mean ε₁ first rises through zero at 0.48 eV, but with an ε₂ of 87 that is too damped to count as a plasmon. The lowest zero that is sharp, or has little loss, is the plasmon at 10.53 eV.", "The mean ε₂ of the transitions between bands is already over 1 at 0.3 eV, the lowest energy that is looked at, so no onset is given. A clear window, in which it stays under 1 just above the plasmon, is looked for only where the plasmon lies under 5 eV.", "The absorption of a small sphere of it in water has no strong, clear peak between 0.5 and 5 eV, but rises to 45 μm² per μm³ by 5 eV. The sphere's plasmon needs ε₁ near −3.5 and a small ε₂.", "From 0.80 eV to 0.88 eV, ε₁ is negative for one polarisation and positive for another. But to count as hyperbolic it has to be larger in size than ε₂ in both, and no such range is 0.05 eV wide. Within that stretch it comes nearest at 0.85 eV, where ε is 5.2 + 85i across c and −4.9 + 80i along c."]}, "run_times": {"this_property": ["r²SCAN single point with independent-particle optics (8 atoms, 588 k-points, 294-point k-mesh for the optics, 134 bands, k·p interpolation between the k-points): 68 s on 4 vCPUs (AMD EPYC)."]}}